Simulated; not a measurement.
{"formula": "BaLaAgSe2S", "space_group": "Cmcm", "property": "point defect", "of": {"defect": "Sr on Ag's site"}, "method": {"name": "HSE06 supercell at one k-point, with the atoms held where r²SCAN+rVV10 left them after a search in PBEsol, and corrected for its size", "program": "VASP 6.6.1, with our DFT code for the band gap and the permittivities, and pydefect 0.10.1 for the correction"}, "notes": ["Charges from +1 to −1 were calculated, in a supercell of 48 atoms whose images lie 9.6 Å apart. There, at one mean-value k-point, away from Γ, VASP relaxed ten defect structures with PBEsol, and then, with r²SCAN+rVV10, the best at each charge that the defect held. A relaxation stops, often at its first step in the second functional, once it is predicted to gain under 4 meV more in the first or 8 meV in the second, and that gain is counted. One that runs out of steps may have up to 50 meV left. The size correction (after Kumagai and Oba) uses a static permittivity of 12.4 to 15.5 by axis.", "Only the nearest neighbours are listed, so longer bonds may be left out.", "A shallow level's depth isn't the hybrid's own, since the model takes its mass and permittivity from the study in r²SCAN.", "The remaining notes are on the crystal's structure and ground state.", "r²SCAN+rVV10 puts Cu's and Ag's filled d levels too high, so such a compound's gap is typically 0.6 to 1.1 eV too narrow, and can close."], "caution": "Some of these results are doubtful; see the notes after them.", "structure": {"cell": {"a": 4.343, "b": 14.02, "c": 10.804}, "sites": [["Ag", "4c", 0, 0.4732, 0.25], ["Ba", "4c", 0, 0.7399, 0.25], ["La", "4a", 0, 0, 0], ["Se", "8f", 0, 0.3567, 0.0588], ["S", "4c", 0, 0.0755, 0.25]], "relaxed_in": "r²SCAN+rVV10", "starting_structure": "a calculated one from the Open Quantum Materials Database"}, "values": {"host_band_gap_eV": 2.31, "stable_charges": [1, 0], "transition_levels": [{"charges": "+1/0", "above_valence_band_eV": 2.26, "below_conduction_band_eV": 0.05, "kind": "shallow donor"}]}, "ground_state": {"method": "r²SCAN+rVV10", "program": "our DFT code", "energy_above_hull_meV_per_atom": 0, "magnetic_order": "none"}, "notes_on_the_results": {"notes": ["VASP then ran HSE06 on two of the defect's structures and on the perfect cell, with the atoms held. Those are the states that were stable in r²SCAN or might become so, and the hybrid hasn't tested any other charge. The valence-band top is the perfect cell's highest level, moved by r²SCAN's step from its k-point to the true top, and the gap of 2.3 eV is HSE06's by our DFT code.", "As the Fermi level rises through the gap, the defect's charge goes from +1 to 0. (+1/0) is shallow: no deeper state of its electron was found, and a hydrogen-like model with a calculated band mass of 0.68 free-electron masses binds it by roughly 0.046 eV. No negative state was found to be stable in the gap.", "Counting from the valence-band top, the study from r²SCAN+rVV10's energies, in the same gap, has (+1/0) shallow, about 0.046 eV from the conduction-band bottom by a hydrogen-like model.", "At a charge of +1, it has 2 S at 2.71 Å and 2 Se at 2.84 Å, where Ag had 2 S at 2.60 Å and 2 Se at 2.63 Å.", "In HSE06 some of the charge is in a band at a charge of 0, so that state is left out.", "Much of the conduction-band bottom lies on La, whose 4f levels r²SCAN+rVV10 misplaces, so the defect's levels are less sure than usual. At a charge of −1 the extra electrons spread widely from each of the search's usual starting structures that settled in PBEsol, whose conduction band lies too low. So four distorted starting structures were relaxed again at a k-point where that band lies 0.50 eV higher. None gave a settled structure with those electrons localised in the gap. A DX centre isn't ruled out.", "These further numbers aren't settled. A state at a charge of 0 isn't counted, since some of the charge is in a band. If it is counted, then by HSE06's own states, at +1 and 0, (+1/0) lies 0.14 eV inside the conduction band. The energy of so spread an electron depends on the cell. At its one k-point, the perfect crystal's lowest empty level lies 0.39 eV above the conduction-band bottom, and the electron gains up to 0.10 eV by exchange with itself."], "on_the_method": {"known_error": "Twenty donors' levels were 0.13 eV from measured ones on average, but the eight deeper than 0.1 eV were 0.3 off and the worst 1.2."}}, "run_times": {"this_property": ["Our DFT code, r²SCAN single point, 2 runs (12 atoms): 12 s (48 k-points) and 18 s (144 k-points) on 4 vCPUs (AMD EPYC).", "Our DFT code, r²SCAN single point with band energies (12 atoms, 48 k-points, bands at 52 k-points): 10 s on 16 vCPUs (AMD EPYC).", "Our DFT code, r²SCAN single point with band energies, 2 runs (12 atoms, 48 k-points): 13 s (bands at 16 k-points) and 14 s (bands at 8 k-points) on 4 vCPUs (AMD EPYC).", "Our DFT code, HSE06 single point with band energies (12 atoms, 48 k-points, bands at 2 k-points): 4.6 min on 16 vCPUs (Intel Xeon).", "Our DFT code, r²SCAN single point with band energies (12 atoms, 81 k-points, bands at 4 k-points): 21 s on 4 vCPUs (Intel Xeon).", "Our DFT code, r²SCAN DFPT Γ-point phonons, permittivity and Born charges with their ground state (12 atoms, 48 k-points, further k-points of its own for the field's response): 55 s on 16 vCPUs (AMD EPYC).", "pydefect, finite-size charge corrections, 10 runs: 2 to 3 s each on 4 vCPUs, summing to 21 s.", "Its runs, timed or not, include those on the perfect crystal, and the semilocal search for the defect's structures."]}}